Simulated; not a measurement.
{"formula": "AlP", "space_group": "F-43m", "property": "the elastic constants, and the bulk, shear and Young's moduli", "method": {"name": "small strains, starting from the crystal as relaxed in r²SCAN", "program": "our DFT code", "run_in": "r²SCAN", "as_run": ["Our DFT code strained the relaxed crystal, in r²SCAN."], "in_general": "The cell is strained slightly along each independent direction, its atoms are relaxed, and the elastic constants are read from the stresses, in the ground state's own method and magnetic order. The moduli are Hill's means for a dense polycrystal at 0 K. They say how a perfect crystal gives at first, and nothing of when it yields or breaks. Our DFT code, VASP or ABINIT gives the forces and stresses, and our own scripts fit the constants to them. Outside our DFT code they also relax the atoms, and they correct VASP's stress for its cutoff."}, "notes": ["Our DFT code strained the relaxed crystal, in r²SCAN."], "structure": {"cell": {"a": 5.479}, "sites": [["Al", "4a", 0, 0, 0], ["P", "4c", 0.25, 0.25, 0.25]], "relaxed_in": "r²SCAN", "starting_structure": "a measured one from the Crystallography Open Database"}, "values": {"bulk_modulus_in_GPa": 90, "shear_modulus_in_GPa": 52, "Young's_modulus_in_GPa": 130}, "notes_on_the_results": {"notes": ["Elastic constants in GPa (atoms relaxed under strains of about 1%): C₁₁ = 137, C₁₂ = 67.0, C₄₄ = 66.8.", "A polycrystal, by Hill's mean: bulk modulus 90.3 GPa, shear modulus 51.6 GPa, Young's modulus 130 GPa, Poisson's ratio 0.26."]}, "run_times": {"this_calculation": ["Our DFT code, r²SCAN relaxation in a fixed cell for the elastic constants, 2 runs (2 atoms, 432 k-points, 3 steps): 2 to 3 s each on 4 vCPUs (AMD EPYC)."]}}